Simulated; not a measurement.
{"material": "amorphous SiO₂/largely crystalline HfO₂ with an oxide layer of 75% Li and 25% Ga", "family": "dipole layers between amorphous silica and largely crystalline hafnia", "design": {"dopant": "Li", "codopant": "Ga", "share": 25}, "added_cations_1e14_per_cm2": {"Ga": 1.81, "Li": 5.44}, "method": "Learned potentials made this structure. NEP89 quenched the two films, and PET-MAD relaxed them, and then, with every mass set to 25 u, melted the middle of the stack at 5000 K, held it at 3200 K for 4.5 ps, cooled it to 1400 K in 9 ps and then to 100 K, and relaxed it. r²SCAN at 500 eV (PAW, Γ point, dipole correction) then relaxed it for up to 12 steps, towards 0.12 eV/Å. Atoms tagged 0 stayed where the potentials put them, and those tagged 2 moved as one body. The undoped stacks' and crystalline oxides' values were calculated beforehand in the DFT code, with the same PAW files. A threshold shift is the vacuum step of a blank, which is the same stack with a layer of HfO₂, less this stack's.", "check_against_measurements": "This method missed its check: for six elements, differences between mean shifts were 0.32 V off, where 0.25 was allowed and predicting no change gives 0.44. That supports a large change's direction, and not its size. The other quantities are unchecked. No measured shift was compared for Ga. No measured shift was compared for Li.", "limits": "There is no silicon channel, gate metal or fixed charge, and the layer was put at the interface by hand. The potentials have no explicit long-range electrostatics. PET-MAD's energies favour large dipoles more than r²SCAN's do, so it probably exaggerates differences between layers. The slab's free faces can set its gap. The melt's height is fixed by an assumed volume for each oxide, which the added thickness mostly repeats.", "note": "This is one small glass. Its step scatters from glass to glass by 0.6 to 1.2 V, depending on the layer, so only the mean of many is a prediction. A state's shares are as the DFT code divides it among the atoms, and another division would give other shares.", "zero_of_the_shifts": "The blank only adds HfO₂ to HfO₂, which should shift nothing, yet its vacuum step lies 0.26 ± 0.05 V from that of the stack with no layer, for an unknown cause. So the zero of these shifts is unsure by about that much, and those from the blank were mostly more negative than the measured ones.", "threshold_shift_of_all_cells_V": {"mean": -0.715, "standard_error": 0.075, "cells": 126, "mean_from_the_stack_with_no_layer": -0.449}, "r2SCAN": {"vacuum_step_hafnia_less_silica_eV": -0.47, "slab_gap_eV": 4.168, "highest_filled_state_shares": {"O": 0.95, "Si": 0.0, "Hf": 0.05, "Li": 0.0, "Ga": 0.0}, "lowest_empty_state_shares": {"O": 0.45, "Si": 0.0, "Hf": 0.55, "Li": 0.0, "Ga": 0.0}, "threshold_shift_V": -1.054, "largest_force_left_eV_per_angstrom": 0.09, "dopants": {"Ga": {"effective_coordination_number": 3.93, "oxygen_bond_angstrom": 1.87, "share_of_its_oxygens_on_Si": 0.25, "share_of_its_oxygens_on_Hf": 0.75}, "Li": {"effective_coordination_number": 3.28, "oxygen_bond_angstrom": 2.012, "share_of_its_oxygens_on_Si": 0.47, "share_of_its_oxygens_on_Hf": 0.63}}, "Si_O_Si_bridges": 41, "oxygens_on_one_Si": 14, "O_O_bonds": 0}, "structure_from_the_learned_potentials": {"cell_angstrom": [10.5, 10.5, 28.0], "elements": "O Si Si O O O Si O O O O Si O Si Si O Si Si O O O Si Si O O O O O O O O O Si O O O Si Si O O O Si O O O O Si O Si O Si O O O O Si O O Si Si O O Si Si O O Si O Si O O O Hf O O Hf O O Hf O O O Hf Hf Hf O O Hf O O Hf O O Hf O O O Hf O O O O O O Hf Hf O O O O O O O O O O O Hf Hf O O O O O O Hf Hf O O Hf O O Hf Hf Hf O O O O Hf O Hf Hf Hf O Li O Li O Li Ga O O Ga Li O Li Li", "tags": "11011110011110101111101110110111100101000000001100000110011111001001000012212211222112212211122211111112211121121222122111212212221122222111122111111111111111", "positions_angstrom": [[1.3, 2.349, 9.668], [2.097, 8.287, 9.471], [0.545, 3.571, 8.966], [0.385, 2.638, 12.115], [0.071, 4.56, 10.197], [9.783, 0.855, 10.556], [4.483, 3.065, 11.629], [4.433, 6.752, 5.379], [5.133, 9.379, 5.875], [8.037, 9.419, 10.465], [4.883, 5.542, 9.631], [9.538, 5.593, 11.005], [7.639, 2.244, 11.921], [8.955, 9.348, 7.016], [4.525, 9.25, 10.856], [5.259, 4.156, 5.435], [0.191, 5.12, 18.096], [7.139, 8.849, 11.716], [4.894, 7.871, 14.757], [5.005, 2.411, 10.119], [8.43, 4.782, 11.893], [8.358, 6.497, 8.269], [1.936, 9.535, 12.059], [4.36, 2.083, 12.905], [3.269, 4.075, 11.46], [4.256, 7.725, 7.816], [8.91, 6.516, 9.806], [10.316, 6.333, 12.206], [6.817, 6.023, 8.193], [5.337, 0.093, 10.636], [0.297, 6.506, 18.932], [7.792, 7.714, 12.609], [5.767, 1.092, 9.449], [9.848, 2.943, 7.992], [9.446, 10.3, 8.23], [1.358, 9.381, 13.507], [4.066, 5.213, 5.813], [0.674, 1.551, 10.932], [5.896, 3.523, 7.845], [5.955, 1.586, 5.92], [10.474, 4.151, 5.702], [6.244, 3.152, 6.299], [1.408, 8.662, 8.053], [2.59, 8.597, 5.812], [10.284, 9.016, 6.09], [8.441, 7.936, 7.589], [7.275, 3.732, 11.479], [1.779, 0.529, 11.451], [6.064, 0.06, 6.533], [7.864, 3.404, 6.113], [1.165, 8.214, 6.52], [2.559, 4.74, 5.365], [1.379, 4.453, 7.869], [7.397, 1.197, 9.332], [3.47, 9.133, 9.658], [1.242, 4.994, 6.317], [0.971, 6.608, 6.348], [2.545, 6.7, 9.46], [0.288, 2.34, 13.721], [8.646, 0.188, 9.628], [5.709, 8.168, 11.114], [7.214, 4.067, 9.879], [9.262, 3.897, 6.777], [3.867, 6.323, 8.606], [3.586, 9.338, 12.196], [5.434, 0.229, 8.033], [4.122, 8.143, 6.218], [1.317, 8.567, 10.866], [6.134, 4.733, 8.907], [9.126, 5.378, 7.419], [7.634, 10.082, 6.376], [3.843, 5.244, 7.412], [2.078, 0.12, 18.22], [5.592, 7.63, 20.818], [5.591, 10.353, 20.624], [0.143, 9.827, 15.118], [9.092, 7.63, 20.816], [7.344, 5.144, 22.579], [3.753, 9.221, 15.743], [3.991, 4.139, 18.514], [9.094, 10.353, 20.625], [0.341, 2.703, 22.629], [9.092, 3.851, 22.206], [8.775, 3.042, 18.69], [8.011, 0.392, 17.136], [3.841, 5.144, 22.579], [9.09, 2.379, 20.816], [3.479, 2.437, 14.966], [3.841, 7.952, 22.631], [7.342, 2.702, 22.635], [8.592, 4.029, 15.473], [1.375, 8.778, 18.468], [5.771, 5.917, 16.609], [9.093, 9.1, 22.208], [0.342, 7.952, 22.631], [0.343, 10.394, 22.582], [1.885, 9.968, 16.161], [2.38, 3.124, 18.554], [2.932, 7.236, 16.255], [8.28, 5.857, 14.826], [0.283, 3.723, 18.937], [7.13, 3.998, 18.498], [4.116, 9.34, 17.711], [0.341, 5.144, 22.579], [2.093, 3.85, 22.206], [7.678, 1.204, 13.674], [6.853, 6.885, 18.946], [6.735, 10.049, 12.778], [7.342, 10.393, 22.582], [2.535, 2.213, 16.808], [4.084, 6.904, 18.981], [9.094, 5.104, 20.622], [8.816, 2.345, 16.822], [2.093, 10.353, 20.624], [5.593, 5.104, 20.623], [5.593, 2.379, 20.819], [7.008, 9.321, 17.845], [5.593, 3.85, 22.206], [7.342, 6.515, 21.106], [3.854, 4.416, 14.963], [9.74, 10.038, 16.952], [0.602, 1.191, 18.942], [2.093, 2.378, 20.817], [10.178, 3.641, 14.409], [3.842, 2.703, 22.632], [3.842, 1.264, 21.107], [5.635, 5.208, 18.455], [7.343, 7.952, 22.633], [2.091, 5.104, 20.623], [2.092, 9.1, 22.207], [1.666, 5.127, 17.421], [3.479, 1.36, 19.04], [0.341, 6.514, 21.105], [5.593, 9.1, 22.208], [0.341, 1.264, 21.106], [2.092, 7.63, 20.815], [3.842, 10.394, 22.583], [4.298, 0.513, 15.046], [7.671, 1.352, 18.964], [2.26, 7.065, 18.104], [9.715, 8.224, 14.72], [7.341, 1.264, 21.108], [3.842, 6.515, 21.105], [5.612, 8.586, 18.893], [9.324, 4.948, 17.261], [4.52, 5.553, 11.546], [7.354, 0.077, 15.299], [7.611, 6.623, 16.652], [9.774, 1.02, 13.992], [1.522, 4.413, 11.731], [9.143, 6.912, 13.584], [5.77, 4.115, 11.983], [1.734, 1.946, 14.217], [4.353, 6.139, 15.465], [6.645, 8.778, 14.377], [7.254, 2.866, 14.602], [4.712, 0.297, 13.158], [9.982, 9.194, 18.849]]}, "structure_after_r2SCAN": {"cell_angstrom": [10.5, 10.5, 28.0], "elements": "O Si Si O O O Si O O O O Si O Si Si O Si Si O O O Si Si O O O O O O O O O Si O O O Si Si O O O Si O O O O Si O Si O Si O O O O Si O O Si Si O O Si Si O O Si O Si O O O Hf O O Hf O O Hf O O O Hf Hf Hf O O Hf O O Hf O O Hf O O O Hf O O O O O O Hf Hf O O O O O O O O O O O Hf Hf O O O O O O Hf Hf O O Hf O O Hf Hf Hf O O O O Hf O Hf Hf Hf O Li O Li O Li Ga O O Ga Li O Li Li", "tags": "11011110011110101111101110110111100101000000001100000110011111001001000012212211222112212211122211111112211121121222122111212212221122222111122111111111111111", "positions_angstrom": [[1.336, 2.349, 9.629], [2.12, 8.255, 9.445], [0.545, 3.571, 8.966], [0.522, 2.577, 12.119], [0.042, 4.516, 10.195], [9.857, 0.84, 10.552], [4.483, 3.002, 11.588], [4.433, 6.752, 5.379], [5.133, 9.379, 5.875], [8.147, 9.366, 10.461], [4.881, 5.543, 9.633], [9.54, 5.569, 10.991], [7.719, 2.249, 11.966], [8.955, 9.348, 7.016], [4.619, 9.148, 10.834], [5.259, 4.156, 5.435], [0.769, 4.743, 17.922], [7.26, 8.802, 11.719], [5.165, 7.633, 14.557], [5.009, 2.356, 10.091], [8.388, 4.823, 11.876], [8.358, 6.497, 8.269], [2.03, 9.505, 11.969], [4.369, 1.958, 12.805], [3.276, 4.026, 11.442], [4.256, 7.725, 7.816], [8.926, 6.513, 9.798], [10.388, 6.237, 12.182], [6.817, 6.023, 8.193], [5.37, 0.026, 10.623], [0.805, 6.14, 18.751], [7.952, 7.733, 12.677], [5.792, 1.047, 9.457], [9.848, 2.943, 7.992], [9.446, 10.3, 8.23], [1.432, 9.335, 13.393], [4.066, 5.213, 5.813], [0.768, 1.526, 10.906], [5.896, 3.523, 7.845], [5.955, 1.586, 5.92], [10.474, 4.151, 5.702], [6.244, 3.152, 6.299], [1.408, 8.662, 8.053], [2.59, 8.597, 5.812], [10.284, 9.016, 6.09], [8.441, 7.936, 7.589], [7.287, 3.705, 11.484], [1.907, 0.491, 11.335], [6.064, 0.06, 6.533], [7.864, 3.404, 6.113], [1.165, 8.214, 6.52], [2.559, 4.74, 5.365], [1.379, 4.453, 7.869], [7.423, 1.148, 9.366], [3.533, 9.034, 9.66], [1.242, 4.994, 6.317], [0.971, 6.608, 6.348], [2.519, 6.661, 9.419], [0.367, 2.241, 13.73], [8.7, 0.17, 9.65], [5.844, 8.112, 11.095], [7.201, 4.043, 9.88], [9.262, 3.897, 6.777], [3.867, 6.323, 8.606], [3.665, 9.223, 12.16], [5.434, 0.229, 8.033], [4.122, 8.143, 6.218], [1.337, 8.543, 10.822], [6.134, 4.733, 8.907], [9.126, 5.378, 7.419], [7.634, 10.082, 6.376], [3.843, 5.244, 7.412], [2.494, -0.178, 18.03], [6.079, 7.252, 20.626], [6.078, 9.975, 20.432], [0.338, 9.62, 15.061], [9.578, 7.252, 20.624], [7.83, 4.766, 22.387], [4.042, 8.98, 15.539], [4.574, 3.696, 18.412], [9.581, 9.975, 20.432], [0.828, 2.325, 22.437], [9.578, 3.473, 22.014], [9.297, 2.7, 18.436], [8.331, 0.06, 17.029], [4.328, 4.766, 22.387], [9.576, 2.001, 20.624], [3.689, 2.246, 14.863], [4.328, 7.574, 22.439], [7.828, 2.324, 22.442], [8.564, 3.882, 15.615], [1.777, 8.481, 18.316], [6.009, 5.778, 16.499], [9.58, 8.722, 22.016], [0.829, 7.574, 22.438], [0.829, 10.016, 22.389], [2.167, 9.682, 15.986], [2.891, 2.797, 18.474], [3.192, 6.983, 16.046], [8.388, 5.698, 14.861], [0.785, 3.363, 18.797], [7.681, 3.72, 17.699], [4.484, 8.98, 17.511], [0.827, 4.766, 22.387], [2.579, 3.472, 22.013], [7.872, 1.102, 13.674], [7.324, 6.499, 18.758], [6.827, 10.035, 12.717], [7.828, 10.015, 22.389], [2.902, 1.859, 16.739], [4.537, 6.544, 18.797], [9.58, 4.726, 20.429], [9.318, 1.92, 16.659], [2.579, 9.975, 20.432], [6.079, 4.726, 20.431], [6.079, 2.001, 20.626], [7.351, 8.879, 17.577], [6.079, 3.472, 22.014], [7.828, 6.137, 20.913], [4.155, 4.185, 14.861], [10.046, 9.714, 16.948], [1.018, 0.844, 18.793], [2.579, 2.0, 20.624], [10.039, 3.448, 14.343], [4.329, 2.325, 22.44], [4.328, 0.886, 20.915], [6.131, 4.847, 18.224], [7.829, 7.574, 22.441], [2.578, 4.726, 20.43], [2.579, 8.722, 22.014], [2.282, 4.762, 17.349], [3.959, 0.979, 18.867], [0.828, 6.136, 20.913], [6.079, 8.722, 22.016], [0.827, 0.886, 20.914], [2.578, 7.252, 20.622], [4.328, 10.016, 22.39], [4.55, 0.302, 14.891], [8.054, 1.103, 18.8], [2.697, 6.808, 17.947], [10.013, 7.952, 14.738], [7.828, 0.886, 20.915], [4.328, 6.137, 20.913], [5.989, 8.204, 18.708], [9.949, 4.55, 17.061], [4.52, 5.474, 11.575], [7.774, -0.255, 15.16], [7.8, 6.763, 16.602], [9.962, 0.842, 13.887], [1.514, 4.37, 11.775], [9.259, 6.741, 13.614], [5.767, 4.044, 11.975], [1.832, 1.975, 14.275], [4.623, 5.916, 15.304], [6.916, 8.625, 14.268], [7.281, 2.578, 14.773], [4.919, 0.22, 13.01], [10.421, 8.952, 18.726]]}, "run_times": ["melt and quench of 2 cells with the learned potential PET-MAD, 64 runs (158 atoms): 2,067 to 6,569 s each on 4 vCPUs (AMD EPYC, Intel Xeon).", "r²SCAN relaxation, 126 runs (158 atoms): 96 to 869 s each on 16 vCPUs (AMD EPYC, Intel Xeon).", "HSE06 single point, 4 runs (158 atoms): 362 to 880 s each on 16 vCPUs (AMD EPYC, Intel Xeon)."]}